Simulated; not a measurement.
{"formula": "Fe4Al13", "space_group": "C2/m", "property": "sound speeds, the Debye temperature, and rough estimates of the thermal conductivity", "method": {"name": "Christoffel's equation for sound, starting from the crystal as relaxed in r²SCAN+D4", "program": "dft", "run_in": "r²SCAN+D4", "by_quantity": ["Debye temperature, longitudinal speed of sound, transverse speed of sound: r²SCAN+D4, from the elastic constants"], "in_general": "The elastic constants, from strained cells in the ground state's own method, give the speeds and the Debye temperature. Cahill's model gives the conductivity of a glass, and Slack's formula a rough one for the crystal, with no scattering calculated and the anharmonicity guessed from Poisson's ratio. In our test on 51 measured crystals, with r²SCAN's elastic constants, Slack's was typically off by a factor of 2.6, either way. The ground state's own program gives the stresses. Our own scripts fit the elastic constants to them, and apply the published formulas."}, "caution": "Some of these results are doubtful; see the notes after them.", "structure": {"cell": {"a": 15.29, "b": 7.987, "c": 12.311, "beta": 107.75}, "sites": [["Fe", "4i", 0.098, 0, 0.5152], ["Fe", "4i", 0.0981, 0, 0.876], ["Fe", "4i", 0.4101, 0, 0.5123], ["Fe", "4i", 0.4154, 0, 0.1172], ["Fe", "8j", 0.1802, 0.2947, 0.2226], ["Al", "2a", 0, 0, 0], ["Al", "4h", 0, 0.2482, 0.5], ["Al", "4i", 0.02, 0, 0.6703], ["Al", "4i", 0.1732, 0, 0.217], ["Al", "4i", 0.1941, 0, 0.7279], ["Al", "4i", 0.2602, 0, 0.5427], ["Al", "4i", 0.2631, 0, 0.9631], ["Al", "4i", 0.415, 0, 0.7129], ["Al", "4i", 0.4261, 0, 0.9198], ["Al", "4i", 0.4331, 0, 0.3258], ["Al", "8j", 0.0077, 0.2329, 0.1699], ["Al", "8j", 0.1326, 0.2105, 0.3903], ["Al", "8j", 0.1379, 0.2176, 0.0222], ["Al", "8j", 0.1785, 0.2816, 0.8346], ["Al", "8j", 0.1857, 0.284, 0.6115]], "relaxed_in": "r²SCAN+D4", "starting_structure": "a calculated one from the Materials Project"}, "values": {"longitudinal_sound_speed_of_a_polycrystal_in_km/s": 7.46, "shear_sound_speed_of_a_polycrystal_in_km/s": 4.51, "Debye_mean_of_the_sound_speeds_in_km/s": 4.97, "highest_sound_speed_in_any_direction_in_km/s": 8.1, "lowest_sound_speed_in_any_direction_in_km/s": 3.97, "acoustic_impedance_of_a_polycrystal_in_MRayl": 29.8, "Debye_temperature_from_the_elastic_constants_in_K": 613, "least_lattice_thermal_conductivity_at_300_K_by_Cahill's_model_in_W/(m_K)": 1.25, "lattice_thermal_conductivity_at_300_K_by_Slack's_formula_in_W/(m_K)": null}, "notes_on_the_results": {"notes": ["Sound, from the elastic constants by the DFT code's r²SCAN+D4: in a polycrystal 7.46 km/s lengthwise and 4.51 in shear, from a bulk modulus of 114 GPa, a shear modulus of 81.3 GPa and a density of 3.99 g/cm³. Its acoustic impedance is 29.8 MRayl.", "The three waves' speeds in km/s are 7.60, 4.64 and 4.59 along a; 7.08, 4.59 and 4.21 along b; 8.08, 4.64 and 4.24 along c. Over all directions they range from 3.97 to 8.10.", "Debye temperature: 613 K, from a mean speed of 4.97 km/s, which is over the single crystal's directions and weights the slowest waves most.", "Cahill's model gives 1.25 W/(m K) at 300 K for the conductivity that its lattice would have as a glass, which is roughly the least that it could have.", "In r²SCAN+D4 it is a metal, whose electrons carry and scatter heat, so Slack's estimate is left out.", "A strain moves atoms by up to 0.07 Å, so a constant may depend on the strain's size.", "A scan of these strained cells with the program dftd4 found no sharp step in D4."]}, "run_times": {"this_calculation": ["r²SCAN+D4 relaxation in a fixed cell for the elastic constants, 8 runs (102 atoms, 72 k-points, spin-polarised): from 39 min (5 steps) to 2.7 h (6 steps) on 32 vCPUs, summing to 9.3 h.", "r²SCAN+D4 relaxation in a fixed cell for the elastic constants, 2 runs (102 atoms, 72 k-points, spin-polarised, 6 steps): 3.0 to 4.0 h each on 16 vCPUs.", "r²SCAN+D4 single point for the elastic constants (102 atoms, 72 k-points, spin-polarised): 21 min on 32 vCPUs (AMD EPYC).", "dftd4, D4 dispersion coefficients under strain (102 atoms): 7 s on 4 vCPUs (AMD EPYC).", "Together these used 422 vCPU-hours."]}}